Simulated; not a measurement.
{"fragment": "CC(O)O", "formula": "C2O2", "face": "Rh(211)", "about": "Part of a network of reactions for the thermal atomic layer deposition of Rh on itself. The slab was cut from the crystal at rev-vdW-DF2's lattice (a = 3.811 Å), and is 8.4 Å thick, with its lowest 50% of atoms held. It has (111) terraces three atoms wide, between (100) steps. In rev-vdW-DF2's tests of this slab with Cl, CO and an adatom, a finer k-mesh than the energies' moved an energy of adsorption by up to 0.02 eV (1.3%), a wider cell (where the site was the same) by 0.006 eV (0.4%), and more held layers by 0.03 eV (1.7%), where the percentages are of those energies' mean size. The clean slab has no moment in rev-vdW-DF2, but r²SCAN+rVV10 has a magnetic state that is 2 meV an atom lower, which isn't used.", "method": "Plane-wave PAW DFT. rev-vdW-DF2 made the structures and vibrations, from starts that learned potentials proposed, and r²SCAN+rVV10, optB88-vdW and RPBE are single points on those structures. optB88-vdW is close kin to rev-vdW-DF2, so their agreement shows little, and RPBE has no dispersion, so it binds large fragments too weakly. A star marks what is adsorbed. Each fragment is alone in its cell on a clean face, where a film that grows is crowded and rough. Energies are electronic, with no zero-point energy unless they say so. The slab is Rh72, with its lowest 36 atoms held, in a cell of 1.07 nm² by 25 Å, with a dipole correction. Its k-mesh is 2×2 shifted for structures and 3×3 for energies, which are extrapolated from a Gaussian smearing of 0.2 eV. Each energy had a search for lower electronic states. rev-vdW-DF2's also tested for a magnet, and the other methods have spin only where it found one. Free molecules and solids were relaxed in rev-vdW-DF2 too, in cells and meshes of their own, and each method has one cutoff for them and the slab. Atoms count as bonded within 1.22 times the sum of their covalent radii plus 0.1 Å, and hollows of different stacking aren't told apart. Wavenumbers are with the slab held still, so by the reduced mass the stretch of a bond to one of its atoms is too low, by up to about half where that atom is much the lighter.", "search": "The learned potential PET-MAD relaxed 112 starts, which were made by docking it at random sites. It then tried 64 changes to the lowest. Another learned potential relaxed 144 more starts. DFT relaxed 5 of the proposed structures.", "known_errors": ["Against 9 binding energies of H, O and small molecules on Ru, Rh and Ir, derived from measurements, the mean absolute error was 0.33 eV (29% of the mean size) in rev-vdW-DF2, 0.49 (43%) in r²SCAN+rVV10, 0.33 (29%) in optB88-vdW and 0.29 (25%) in RPBE. In rev-vdW-DF2, all of them were too strong. RPBE's error is mostly that of NH₃ and two alkanes, which it binds too weakly or not at all. In rev-vdW-DF2, 7 differences between them of over 0.2 eV (0.61 on average) were 25% off, and 100% had the right sign. So rev-vdW-DF2 missed our pass mark (0.2 eV and 25%, with differences under 50% off and 85% right in sign). Trends between faces are barely tested. No measured case had a halogen, a precursor or a large ligand, or was on Mo or a compound.", "No measured case had B, Si, P, a bare cluster or a C–C scission, and the error in an energy of formation grows with each atom.", "A random 75 early fragments were searched again, about three times as hard and from another seed. In rev-vdW-DF2 that found a state over 0.1 eV lower (3% of a mean formation energy) in 6 of them, by at most 0.8 eV. The larger ones among them had had about 50 to 65 starts on PET-MAD, where later ones have 112."], "first_starts_that_became_something_else_on_PET-MAD": {"cyclo[C(O)CO]*": 2, "2 CO*": 1}, "formation_energy_eV": {"reaction": "2 CH4(g) + 2 H2O(g) → CC(O)O* + 6 H2(g)", "rev-vdW-DF2": 2.6, "r²SCAN+rVV10": 2.78, "optB88-vdW": 2.56, "RPBE": 3.76, "range": "1.20 eV, 41% of their mean size (0.22 eV without RPBE)", "signs": "agree"}, "in_rev-vdW-DF2": {"bonded": "C to 3 Rh; O to 2 Rh", "bonds_to_the_slab_Å": {"C1–Rh(s)": [1.95, 2.0, 2.0], "O3–Rh(s)": [2.12, 2.12]}, "own_bonds_Å": {"C1–C2": 1.48, "C2–O3": 1.38, "C2–O4": 1.21}, "bader_charge_e": -0.86, "bader_charges_e": {"C1": -0.33, "C2": 1.51, "O3": -0.96, "O4": -1.07}, "work_function_eV": {"clean": 5.15, "with_it": 5.81}, "d_band_centre_of_the_bonded_atoms_when_clean_eV": -1.76, "largest_move_of_a_slab_atom_Å": 0.11, "wavenumbers_cm-1": "50 180 238 293 312 398 612 666 708 875 1066 1691", "poses_and_their_eV_above_it_on_the_structures_mesh": [["C to 3 Rh; O to 2 Rh", 0.0], ["C to 3 Rh; O to 1 Rh", 0.21], ["C to 3 Rh; C to 2 Rh; O to 1 Rh (×2)", 0.21], ["C to 4 Rh; O to 1 Rh", 0.24], ["C to 4 Rh; O to 1 Rh (×2)", 0.26]], "structure_Å": "C1 0.00 0.00 0.10; C2 -0.36 -0.44 1.47; O3 -1.23 -1.51 1.46; O4 0.05 0.04 2.50; Rh(s) -1.33 0.53 -1.29; Rh(s) 0.78 -1.20 -1.29; Rh(s) 1.14 1.40 -0.62; Rh(s) -2.80 -1.24 0.06; Rh(s) -0.65 -2.99 0.06"}, "run_times": ["a search for a fragment's poses with the learned potential PET-MAD (76 atoms): 447 s on 16 vCPUs (AMD EPYC).", "relaxations with a learned potential, and not DFT (76 atoms): 14 s on one shared H100.", "rev-vdW-DF2 relaxation of a slab, 6 runs (72 to 76 atoms): 34 to 214 s each on 16 vCPUs (AMD EPYC, Intel Xeon).", "rev-vdW-DF2 single point on a slab, with a search for lower electronic states, 3 runs (72 to 76 atoms): 25 to 375 s each on 16 vCPUs (AMD EPYC).", "r²SCAN+rVV10 single point on a slab, with a search for lower electronic states, 2 runs (72 to 76 atoms): 122 to 155 s each on 16 vCPUs (AMD EPYC).", "optB88-vdW single point on a slab, with a search for lower electronic states, 2 runs (72 to 76 atoms): 38 to 57 s each on 16 vCPUs (AMD EPYC).", "RPBE single point on a slab, with a search for lower electronic states, 2 runs (72 to 76 atoms): 29 to 56 s each on 16 vCPUs (AMD EPYC).", "rev-vdW-DF2 force constants of an adsorbate by finite differences in the DFT code (76 atoms): 442 s on 16 vCPUs (AMD EPYC)."]}